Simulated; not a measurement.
{"formula": "FeSn3Se", "space_group": "Pm-3m", "property": "relaxed structure and formation energy", "method": {"name": "r²SCAN", "program": "dft", "known_error": "On compounds other than oxides and halides in our tests, it missed measured formation enthalpies by 0.06 eV per atom and volumes by 1.6% on average. Its competing phases and elements may have used any of our builds. Put on one zero, their energies agreed within 0.13 meV per atom in nine of ten, but about one magnetic run in fifty ended in another state."}, "notes": ["A learned potential took the relaxation's first steps, and DFT finished it. No distortion of lower symmetry was looked for, except any that an order of spins or orbitals brings, so the crystal may be unstable against one.", "The values with spin–orbit coupling rest on a further run, with no atom moved. All the others leave it out.", "The hull is built from a list of measured and predicted phases of these elements, in the same method. Most of those were relaxed by a learned potential and then loosely by DFT, which in a few left the potential's cell as it was.", "In our tests the cohesive energies of 22 transition metals missed by 0.4 eV per atom on average, and a compound carries its elements' errors in proportion.", "Our list of phases has no other structure of this formula, so none was compared.", "r²SCAN puts the magnetic metals Cr, Fe and Co too low in energy beside many of their compounds, so this crystal's energy above the hull may be too high."], "structure": {"cell": {"a": 4.885}, "sites": [["Fe", "1a", 0, 0, 0], ["Sn", "3d", 0.5, 0, 0], ["Se", "1b", 0.5, 0.5, 0.5]], "relaxed_in": "r²SCAN", "before_relaxation": {"source": "a calculated one from the Alexandria database", "space_group": "Pm-3m", "cell": {"a": 4.988}, "sites": [["Fe", "1a", 0, 0, 0], ["Sn", "3d", 0.5, 0, 0], ["Se", "1b", 0.5, 0.5, 0.5]]}}, "values": {"formation_energy_eV_per_atom": 0.038, "energy_above_hull_meV_per_atom": 220, "cohesive_energy_eV_per_atom": 3.36, "band_gap_eV": 0.75, "gap_is_direct": false, "least_direct_gap_eV": 0.97, "density_g_per_cm3": 6.99, "volume_Å3_per_atom": 23.31, "magnetic_order": "none", "formation_energy_with_spin_orbit_eV_per_atom": 0.041, "band_gap_with_spin_orbit_eV": 0.71, "least_direct_gap_with_spin_orbit_eV": 0.93, "dimensions_of_bonding": 3, "is_polar": false, "nearest_neighbours_Å": {"Fe–Sn": 2.44, "Sn–Se": 3.45}, "neighbours": {"Fe": "6 Sn at 2.44 Å [octahedron]", "Sn": "2 Fe at 2.44 Å (180° apart), 8 Sn at 3.45 Å and 4 Se at 3.45 Å", "Se": "12 Sn at 3.45 Å [SeSn₁₂ cuboctahedron]"}, "lowest_mixture_of_other_formulas": [{"formula": "SnSe", "space_group": "Pnma", "share_of_atoms": 0.4, "formation_energy_eV_per_atom": -0.455, "structure_is_from": "the Materials Project"}, {"formula": "Sn", "share_of_atoms": 0.4}, {"formula": "Fe", "share_of_atoms": 0.2}], "energy_above_that_mixture_meV_per_atom": 220}, "notes_on_the_results": {"notes": ["Through its 4 Se, Sn shares edges with 12 Sn, and corners with 20 Sn (Sn–Se–Sn 120 to 180°). That count leaves out Fe.", "The formation energy is relative to ferromagnetic bcc Fe, grey Sn and trigonal Se.", "No moments survive from a start with parallel spins.", "The band gap is indirect, from Γ to X. The least direct gap lies at Γ.", "At its size, the gap in r²SCAN is typically 20 to 40% too narrow, by our tests, and can be under half the real one."]}, "run_times": {"relaxation_and_ground_state": ["The learned potential PET-OMat, first guess at the structure, which DFT may not use (5 atoms): 11 s on 4 vCPUs (AMD EPYC).", "r²SCAN single point, 3 runs (5 atoms): from 7 s (432 k-points) to 12 s (5×5×5 k-mesh, spin-polarised) on 4 vCPUs (Intel Xeon), summing to 27 s.", "r²SCAN relaxation, 2 runs (5 atoms): 10 s (500 k-points, 3 steps) and 21 s (256 k-points, 4 steps) on 4 vCPUs (Intel Xeon).", "r²SCAN single point with band energies, 2 runs (5 atoms, 256 k-points): 7 s (bands at 17 k-points) and 16 s (bands at 73 k-points) on 4 vCPUs (Intel Xeon).", "r²SCAN+SOC single point with band energies (5 atoms, 5×5×5 k-mesh, bands at 9 k-points): 15 s on 4 vCPUs (Intel Xeon).", "Together these used 7.1 vCPU-minutes."]}}